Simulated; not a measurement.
{"formula": "TlHgScF6", "space_group": "P312", "property": "refractive index and optical absorption", "method": {"name": "r²SCAN by independent particles, moved to HSE06's gap, without excitons, local fields, phonons or spin–orbit coupling", "program": "dft", "known_error": "In our tests on 54 crystals with direct gaps over 1.2 eV, it missed the refractive index measured below the gap by 3% on average, while Abbe numbers were about a quarter too high, and absorption near the edge was often only half the measured."}, "notes": ["If p, d or f levels of Tl and Hg form a band edge, spin–orbit coupling mixes them, which can shrink the spread between polarisations.", "The onsets rest on HSE06's gap, which is too narrow in such halides, and leave out excitons, which lower a real edge and so take back part of that error. In our tests on five, that gap lay from 1.5 eV under the measured edge of absorption to 0.3 above it.", "In our tests on five halides of Tl or Pb, HSE06's gap with the coupling was 0.4 to 1.0 eV narrower than the measured one.", "The remaining notes are on the crystal's structure and ground state.", "The gap of a halide in r²SCAN is typically 25 to 35% too narrow, by our tests."], "structure": {"cell": {"a": 5.926, "c": 5.546}, "sites": [["Tl", "1a", 0, 0, 0], ["Hg", "1d", "1/3", "2/3", 0.5], ["Sc", "1f", "2/3", "1/3", 0.5], ["F", "6l", 0.3968, 0.0354, 0.2977]], "relaxed_in": "r²SCAN", "starting_structure": "a calculated one from the Alexandria database"}, "values": {"refractive_index_at_long_wavelengths": 1.61, "electronic_permittivity": 2.6, "refractive_index_at_589_nm": 1.64, "refractive_index_at_589_nm_by_polarisation": {"across c": 1.65, "along c": 1.62}, "birefringence_at_long_wavelengths": 0.028, "birefringence_at_589_nm": 0.029, "abbe_number": 33, "onset_of_direct_absorption_at_1_per_μm_eV": 4.35, "onset_above_band_gap_eV": 0.12, "onset_of_direct_absorption_at_10_per_μm_eV": 4.73, "direct_absorption_at_589_nm_per_μm": 0, "efficiency_of_an_ideal_solar_cell_0.5_μm_thick_by_direct_absorption_percent": 0.0}, "ground_state": {"method": "r²SCAN", "program": "dft", "energy_above_hull_meV_per_atom": 62, "magnetic_order": "none"}, "notes_on_the_results": {"notes": ["Every transition is moved up by 0.90 eV, which makes the least direct gap 4.33 eV, as in HSE06. The band gap in HSE06 is 4.23 eV, and without phonons nothing is absorbed between the two.", "The transition across r²SCAN's least direct gap, at A, is allowed: its Kane energy 2|p|²/m is 1.01 eV, as a mean over polarisations (0.00 across c and 3.0 along c).", "Some polarisation reaches 1 per μm at 4.33 eV, and at 4.66 eV all of them do, a spread of 0.33 eV. By axis, it is first reached at 4.66 eV across c and 4.33 eV along c.", "Up to 11 eV, the mean ε₂, smoothed by 0.1 eV, has 6 peaks, of which the lowest in energy and the most prominent are 1.4 at 4.9 eV, 2.6 at 7.2 eV, 3.4 at 8.4 eV and 2.4 at 9.3 eV."]}, "run_times": {"this_property": ["HSE06 single point with band energies (9 atoms, 4×4×4 k-mesh, bands at 1 k-point): 19 s on 16 vCPUs (Intel Xeon).", "r²SCAN single point with independent-particle optics (9 atoms, 5×5×5 k-mesh, 82 bands, k·p interpolation between the k-points): 41 s on 4 vCPUs (Intel Xeon).", "r²SCAN single point with independent-particle optics (9 atoms, 5×5×5 k-mesh, 1 k-point for the optics, 22 empty bands): 19 s on 4 vCPUs (Intel Xeon).", "Together these used 9.1 vCPU-minutes."]}}